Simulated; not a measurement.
{"formula": "V8Ga", "space_group": "Fmmm", "property": "magnetic moments under pressure", "method": {"name": "r²SCAN, from cells of slightly less and more volume with the shape and atoms relaxed, at 0 K", "program": "dft", "known_error": "In our tests of r²SCAN on three strongly magnetic metals, the net moment's fall with pressure was within 12% of the measured one in two of them, but three times too small in YFe₂, and in 29 crystals whose d ln m/d ln V was 1 or more, another meta-GGA found no magnetic order in half, and typically differed by a factor of two in the rest."}, "notes": ["The remaining notes are on the crystal's structure and ground state.", "r²SCAN can give a metal moments that are too large, or that the real one lacks, and can choose the wrong order."], "caution": "The crystal's structure or ground state is in some doubt; see the notes after the results.", "values": {"log_moment_slope_with_log_volume": 4.42, "hydrostatic_bulk_modulus_GPa": 154}, "structure": {"cell": {"a": 4.229, "b": 9.031, "c": 12.838}, "sites": [["V", "8h", 0, 0.3241, 0], ["V", "8i", 0, 0, 0.3388], ["V", "16m", 0, 0.1636, 0.1713], ["Ga", "4a", 0, 0, 0]], "relaxed_in": "r²SCAN", "starting_structure": "a calculated one from the Alexandria database"}, "ground_state": {"method": "r²SCAN", "program": "dft", "energy_above_hull_meV_per_atom": 41, "magnetic_order": "ferrimagnetic", "kind_of_order_is_decided_in_this_method": false}, "notes_on_the_results": {"notes": ["With 2% less and more volume (steps of 0.02 in ln V), and the shape and atoms relaxed, in the same magnetic order, the pressure changes by +3.18 and −2.97 GPa, which is a bulk modulus of 154 GPa. Each 1% of volume changes a by 0.33%, b by 0.35% and c by 0.31%.", "The integral of the spin density's size, which is 0.76 μB per atom, changes by −9.30% when squeezed and by +8.38% when stretched, so d ln m/d ln V is 4.42. The net moment changes by −0.169 and +0.118 μB per formula unit.", "The remaining notes are on the crystal's structure and ground state.", "Another structure of this formula, one from Alexandria in space group I4/mmm, lies 7 meV per atom below the crystal.", "The magnetic order is undecided, since the lowest states are too close to rank with confidence.", "In its magnetic order, a distortion strains the crystal by up to 0.9% and shifts atoms by up to 0.02 Å, which is averaged out in the structure that is given."]}, "run_times": {"this_property": ["r²SCAN relaxation in a fixed cell, 9 runs (9 atoms, 768 k-points, spin-polarised): from 33 s (3 steps) to 3.7 min (5 steps) on 16 vCPUs, summing to 14 min."]}}